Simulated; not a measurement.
{"reaction": "SeH(iPr) → SeH + iPr", "what": "Loss of iPr from hydrido(isopropyl)selenium as a radical, in the gas", "ligands": {"iPr": "isopropyl"}, "about": "Each species is calculated as one uncharged molecule in vacuum, in its lowest form found, whatever its form in a real solid, liquid or vapour. Molecules are chosen to fill series, and some have never been made.", "series": ["Loss of iPr from MH(iPr) as a radical, in the gas", "Loss of X from SeHX as a radical, in the gas", "Loss of iPr from Se(iPr)Z as a radical, in the gas"], "method": {"program": "The DFT code, in Gaussian basis sets, with all electrons and scalar relativity (X2C).", "structures": "Shapes, conformers and spins were searched with the learned potential OrbMol-v2. The lowest few of each spin were then relaxed in PBE0-D3(BJ), which also gave the harmonic vibrations. That used x2c-TZVPPall on C and H, and the energies' basis on other atoms.", "energies": "Single points on those structures, each with a search for lower electronic states, in x2c-TZVPPall (quadruple zeta from K on) with added diffuse functions, and with no counterpoise correction. Open shells are unrestricted, and so is a singlet where that lowers it. Each species has the spin that is lowest in ωB97M-V, which is the main method. ωB97M(2) is a double hybrid.", "CCSD(T)": "On restricted Hartree–Fock orbitals, in x2c-TZVPPall, plus MP2's change on going to x2c-QZVPPall with added diffuse functions. Hf to Hg instead have cc-pwCVTZ-PP and cc-pwCVQZ-PP, with core potentials. The valence is correlated, with any shells just under it, and the rest is frozen. It isn't extrapolated to a complete basis.", "thermal_terms": "An ideal gas at 1 bar, of rigid rotors with PBE0-D3(BJ)'s unscaled harmonic vibrations. The entropy of modes under about 100 cm⁻¹ is damped by Grimme's formula. Only one conformer counts, so entropies and free energies of floppy molecules are rough. All the methods share these terms, and the spin–orbit shift.", "charges_and_bond_orders": "Intrinsic charges and spin populations come from the DFT code's own form of intrinsic atomic orbitals, and bond orders are Wiberg–Mayer indices in similar orbitals.", "spin_orbit_coupling": "Only degenerate radicals' first-order lowering is counted, from their PBE0 orbitals, or for a free atom from the DFT code's built-in PBE atom."}, "check_against_measurements": "On 36 measured main-group bond enthalpies (nearly all to H, halogens or alkyls, and none of them to Ga or In), ωB97M-V is off by a mean of 10 kJ/mol (3.1%), and passes the marks that were set beforehand. Its changes between like molecules are 18% off, and 40 of the 40 clear ones have the right sign. The other methods' mean errors are PBE0-D3(BJ) 4.7% on 39, r²SCAN-D4 5.4% on 39, ωB97M(2) 3.3%, CCSD(T) 3.3% on 38. Cases that the two ωB97M functionals were probably fitted to don't count for those.", "check_of_the_search": "Of 139 random reactions that were searched again, with 2.5 times the effort and other random starts, 0 of 263 species and 2 of 32 saddles came out over 4 kJ/mol lower. The largest fall in a barrier was 41 kJ/mol (13%). The reaction enthalpies moved by a mean of 0.1 kJ/mol (0.04%). That leaves out 1 whose repeat hadn't ended.", "products_less_reactants": {"enthalpy_at_298_K_kJ_per_mol": {"ωB97M-V": 249.8, "PBE0-D3(BJ)": 247.8, "r²SCAN-D4": 234.0, "ωB97M(2)": 263.2, "CCSD(T)": 259.6}, "agreement": "The 5 values agree on its sign. They span 29 kJ/mol, or 12% of ωB97M-V's.", "its_parts_kJ_per_mol": {"ωB97M-V electronic energy": 275.3, "spin–orbit shift": -10.6, "PBE0-D3(BJ) zero-point energy": -21.0, "heating to 298 K": 6.1}, "PBE0-D3(BJ)_entropy_at_298_K_J_per_mol_K": 159, "ωB97M-V_Gibbs_energy_at_1_bar_kJ_per_mol": {"298 K": 202, "500 K": 171, "700 K": 139}, "D3(BJ)_dispersion's_part_of_PBE0's_value_kJ_per_mol": 9.6}, "the_broken_bond_in_PBE0-D3(BJ)": {"ligand": "iPr", "distances_Å": {"Se–C": 1.971}, "bond_order": 0.97, "relaxed_force_constant_N_per_m": 226, "ligand's_intrinsic_charge_e": -0.01, "ligand's_Bader_charge_e": -0.01, "electronic_energy_to_part_the_unrelaxed_fragments_kJ_per_mol": 301, "their_relaxation_afterwards_kJ_per_mol": {"the rest": 0, "the ligand": -27}}, "ceilings_on_the_rate": {"method": "A rough ceiling, as no path was searched: the equilibrium constant, times the rate at which the two products would rejoin if every collision of hard spheres 5 Å across did so, and at most kT/h. A barrier to rejoining, a change of spin or the need to line up makes the real rate lower, perhaps by powers of ten. It's the forward rate alone, in the high-pressure limit, so a small molecule at a reactor's pressure can be far slower, and a surface far faster. The rates aren't checked against measurements, and an error of 10 kJ/mol changes one 8-fold at 300 °C. The methods share their entropies, whose error can be tenfold too, and isn't in the spread.", "200 °C": {"log10_of_the_rate_per_s": {"ωB97M-V": -9.4, "PBE0-D3(BJ)": -9.2, "r²SCAN-D4": -7.7, "ωB97M(2)": -10.9, "CCSD(T)": -10.5}, "spread_across_methods_in_powers_of_ten": 3.2, "in_ωB97M-V": {"set_by": "the products' parting", "ΔH_kJ_per_mol": 250, "log10_of_the_prefactor_of_exp(−ΔH/RT)_per_s": 18.2}}, "300 °C": {"log10_of_the_rate_per_s": {"ωB97M-V": -4.7, "PBE0-D3(BJ)": -4.5, "r²SCAN-D4": -3.3, "ωB97M(2)": -5.9, "CCSD(T)": -5.6}, "spread_across_methods_in_powers_of_ten": 2.7, "in_ωB97M-V": {"set_by": "the products' parting", "ΔH_kJ_per_mol": 250, "log10_of_the_prefactor_of_exp(−ΔH/RT)_per_s": 18.1}}, "400 °C": {"log10_of_the_rate_per_s": {"ωB97M-V": -1.4, "PBE0-D3(BJ)": -1.2, "r²SCAN-D4": -0.1, "ωB97M(2)": -2.4, "CCSD(T)": -2.1}, "spread_across_methods_in_powers_of_ten": 2.3, "in_ωB97M-V": {"set_by": "the products' parting", "ΔH_kJ_per_mol": 250, "log10_of_the_prefactor_of_exp(−ΔH/RT)_per_s": 18.1}}}, "species": [{"species": "SeH(iPr)", "name": "hydrido(isopropyl)selenium", "formula": "C3H8Se", "spin": "singlet", "starts_relaxed": {"by the learned potential": 24, "by DFT, until clearly higher": 2}, "in_PBE0-D3(BJ)": {"bonds_to_the_centre": [{"ligand": "H", "count": 1, "distances_Å": {"Se–H": 1.466}, "bond_order": 0.98, "relaxed_force_constant_N_per_m": 344, "ligand's_intrinsic_charge_e": 0.06}, {"ligand": "iPr", "count": 1, "distances_Å": {"Se–C": 1.971}, "bond_order": 0.97, "relaxed_force_constant_N_per_m": 226, "ligand's_intrinsic_charge_e": -0.01}], "angles_degrees": {"C–Se–H": [95]}, "centre's_charge_e": {"intrinsic": -0.06, "Bader": 0.13}, "dipole_moment_D": 1.65, "highest_filled_level_eV": -6.42, "orbital_gap_eV": 6.05, "zero_point_energy_kJ_per_mol": 266.6, "entropy_at_298_K_J_per_mol_K": 332, "strongest_harmonic_infrared_bands_[cm⁻¹,km/mol]": [[1247, 36], [3034, 27], [3043, 22], [3114, 36], [3133, 34]], "atoms_Å": "Se 0.000 0.000 0.000; H -0.547 0.796 -1.103; C -2.809 0.056 0.693; C -1.691 -0.924 0.415; C -1.413 -1.835 1.594; H -3.732 -0.486 0.921; H -3.002 0.704 -0.162; H -2.565 0.689 1.549; H -1.925 -1.525 -0.465; H -0.614 -2.546 1.378; H -1.127 -1.255 2.475; H -2.313 -2.402 1.844"}}, {"species": "SeH", "name": "selenium monohydride", "formula": "HSe", "spin": "doublet", "⟨S²⟩_in_ωB97M-V": 0.753, "starts_relaxed": {"by the learned potential": 8, "by DFT, until clearly higher": 1}, "in_PBE0-D3(BJ)": {"bonds_to_the_centre": [{"ligand": "H", "count": 1, "distances_Å": {"Se–H": 1.468}, "bond_order": 0.99, "relaxed_force_constant_N_per_m": 346, "ligand's_intrinsic_charge_e": 0.09}], "centre's_charge_e": {"intrinsic": -0.09, "Bader": 0.09}, "centre's_intrinsic_spin_population": 1.02, "dipole_moment_D": 0.48, "highest_filled_level_eV": -6.99, "orbital_gap_eV": 2.6, "zero_point_energy_kJ_per_mol": 14.5, "entropy_at_298_K_J_per_mol_K": 205, "strongest_harmonic_infrared_bands_[cm⁻¹,km/mol]": [[2429, 10]], "atoms_Å": "Se 0.000 0.000 0.000; H -0.220 0.365 1.405"}}, {"species": "iPr", "name": "isopropyl radical", "formula": "C3H7", "smiles": "C[CH]C", "spin": "doublet", "⟨S²⟩_in_ωB97M-V": 0.754}], "run_times": ["search over shapes, conformers and spins, with the learned potential OrbMol-v2, 3 runs (2 to 12 atoms): 12 to 55 s each on 4 vCPUs (AMD EPYC, Intel Xeon).", "PBE0-D3(BJ) relaxations and vibrations, in the DFT code, 3 runs (2 to 12 atoms): 8 to 108 s each on 4 vCPUs (AMD EPYC).", "single points in four functionals, with PBE0's charges and bond orders, in the DFT code, 3 runs (2 to 12 atoms): 10 to 72 s each on 4 vCPUs (AMD EPYC).", "CCSD(T) in a triple-zeta basis, and MP2 in a quadruple-zeta one, in the DFT code (12 atoms): 36 s on 16 vCPUs (AMD EPYC).", "CCSD(T) in a triple-zeta basis, and MP2 in a quadruple-zeta one, in the DFT code (2 atoms): 4 s on 4 vCPUs (AMD EPYC).", "CCSD(T) in a triple-zeta basis, and MP2 in a quadruple-zeta one, in the DFT code (10 atoms): 24 s on 8 vCPUs (AMD EPYC).", "PBE0-D3(BJ) single points of the two unrelaxed fragments, in the DFT code (2 atoms): 5 s on 4 vCPUs (AMD EPYC)."]}